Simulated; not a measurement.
{"formula": "Mn4CrTe8", "space_group": "C2/m", "property": "relaxed structure and formation energy", "method": {"name": "r²SCAN+rVV10", "program": "dft"}, "notes": ["A learned potential took the relaxation's first steps, and DFT finished it. No distortion of lower symmetry was looked for, except any that an order of spins or orbitals brings, so the crystal may be unstable against one.", "The values with spin–orbit coupling rest on a further run, with no atom moved and the spins started along c. All the others leave it out.", "The hull is built from a list of measured and predicted phases of these elements, in the same method. Most of those were relaxed by a learned potential and then loosely by DFT, which in a few left the potential's cell as it was.", "In our tests the cohesive energies of 22 transition metals missed by 0.4 eV per atom on average, and a compound carries its elements' errors in proportion.", "The states at the Fermi level are averaged over about 0.1 eV.", "A label such as Mn1 counts that element's sites, in the structure's order.", "Our list of phases has no other structure of this formula, so none was compared.", "r²SCAN+rVV10 can give a metal moments that are too large, or that the real one lacks, and can choose the wrong order."], "structure": {"cell": {"a": 12.102, "b": 7.995, "c": 9.091, "beta": 130.74}, "sites": [["Mn", "4g", 0, 0.2668, 0], ["Mn", "4i", 0.2661, 0, 0.5118], ["Cr", "2c", 0, 0, 0.5], ["Te", "4i", 0.0308, 0, 0.8282], ["Te", "4i", 0.4472, 0, 0.168], ["Te", "8j", 0.2065, 0.2489, 0.6711]], "relaxed_in": "r²SCAN+rVV10", "before_relaxation": {"source": "a calculated one, made by putting other elements into a structure from the Materials Project or the Crystallography Open Database and relaxing it with the learned potential PET-OMat", "space_group": "C2/m", "cell": {"a": 12.082, "b": 7.972, "c": 9.057, "beta": 130.59}, "sites": [["Mn", "4g", 0, 0.2673, 0], ["Mn", "4i", 0.2623, 0, 0.5127], ["Cr", "2c", 0, 0, 0.5], ["Te", "4i", 0.0285, 0, 0.828], ["Te", "4i", 0.4525, 0, 0.1694], ["Te", "8j", 0.2085, 0.2496, 0.6711]]}}, "values": {"formation_energy_eV_per_atom": -0.448, "energy_above_hull_meV_per_atom": 10, "cohesive_energy_eV_per_atom": 3.34, "band_gap_eV": 0.0, "states_at_fermi_level_per_eV_per_atom": 0.34, "unenhanced_sommerfeld_coefficient_mJ_per_K2_per_mol_of_atoms": 0.81, "density_g_per_cm3": 6.44, "volume_Å3_per_atom": 25.63, "magnetic_order": "ferromagnetic", "kind_of_order_is_decided_in_this_method": true, "net_moment_μB_per_formula_unit": 18.13, "formation_energy_with_spin_orbit_eV_per_atom": -0.446, "band_gap_with_spin_orbit_eV": 0.0, "states_at_fermi_level_with_spin_orbit_per_eV_per_atom": 0.34, "dimensions_of_bonding": 3, "is_polar": false, "nearest_neighbours_Å": {"Mn–Te": 2.71, "Cr–Te": 2.75}, "neighbours": {"Mn1": "6 Te (2 at 2.74, 2 at 2.78 and 2 at 2.81 Å) [MnTe₆ octahedron, angles 81 to 94°]", "Mn2": "6 Te (1 at 2.71, 2 at 2.76 and 3 at 2.82 Å) and 1 Cr at 3.15 Å [MnTe₆ octahedron, angles 85 to 94°]", "Cr": "6 Te (4 at 2.75 and 2 at 2.76 Å) and 2 Mn at 3.15 Å [CrTe₆ octahedron]", "Te1": "1 Cr at 2.76 Å and 3 Mn (2 at 2.81 and 1 at 2.82 Å)", "Te2": "3 Mn (1 at 2.71 and 2 at 2.74 Å)", "Te3": "1 Cr at 2.75 Å and 3 Mn (1 at 2.76, 1 at 2.78 and 1 at 2.82 Å)"}, "shortest_distances_of_other_pairs_Å": {"Mn–Mn": 3.73}, "lowest_mixture_of_other_formulas": [{"formula": "Mn2CrTe6", "space_group": "P-31m", "share_of_atoms": 0.692, "formation_energy_eV_per_atom": -0.409, "structure_is_from": "Alexandria"}, {"formula": "MnTe", "space_group": "P4/nmm", "share_of_atoms": 0.308, "formation_energy_eV_per_atom": -0.568, "structure_is_from": "our own calculations"}], "energy_above_that_mixture_meV_per_atom": 10}, "notes_on_the_results": {"notes": ["Through its 6 Te, Mn1 shares edges with 6 Mn, and corners with 4 Cr. Through its 6 Te, Mn2 shares a face with 1 Cr, edges with 6 Mn, and corners with 2 Cr. Through its 6 Te, Cr shares faces with 2 Mn, and corners with 12 Mn.", "The formation energy is relative to antiferromagnetic δ-Mn (lower in r²SCAN+rVV10 than its usual form), antiferromagnetic bcc Cr and trigonal Te.", "The MnTe in the mixture lies 12 meV per atom below its usual form, which is in space group P6_3/mmc (COD 1537607)."], "on_the_method": {"known_error": "On compounds with a large volume per atom in our tests, it missed measured formation enthalpies by 0.06 eV per atom and volumes by 1.7% on average. Its competing phases and elements may have used any of our builds. Put on one zero, their energies agreed within 0.13 meV per atom in nine of ten, but about one magnetic run in fifty ended in another state."}}, "run_times": {"relaxation_and_ground_state": ["The learned potential PET-OMat, first guess at the structure, which DFT may not use (13 atoms): 10 s on 4 vCPUs (AMD EPYC).", "r²SCAN+rVV10 single point (13 atoms, 32 k-points, spin-polarised): 24 s on 4 vCPUs (AMD EPYC).", "r²SCAN+rVV10 single point, 28 runs (spin-polarised): from 13 s (13 atoms, 150 k-points, light settings) to 38 s (26 atoms, 80 k-points, light settings) on 16 vCPUs (AMD EPYC), summing to 12 min.", "r²SCAN+rVV10 relaxation, 2 runs (13 atoms, spin-polarised, 6 steps): 37 s (108 k-points) and 40 s (120 k-points) on 16 vCPUs (AMD EPYC).", "r²SCAN+rVV10 single point with band energies (13 atoms, 256 k-points, bands at 213 k-points, spin-polarised): 65 s on 16 vCPUs (AMD EPYC).", "r²SCAN+rVV10 single point with density of states (13 atoms, 60 k-points, 480-point k-mesh for the density of states, spin-polarised): 29 s on 16 vCPUs (AMD EPYC).", "r²SCAN+rVV10+SOC single point with density of states (13 atoms, 60 k-points, 480-point k-mesh for the density of states): 1.8 min on 16 vCPUs (AMD EPYC).", "Together these used 4.5 vCPU-hours."]}}